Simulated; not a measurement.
{"formula": "Ca2Ni3Rh", "space_group": "R-3m", "property": "Bader charges", "method": {"name": "r²SCAN, with Bader's analysis of the density", "program": "our DFT code", "known_error": "In our tests on over 100 crystals, our DFT code's and VASP's mean charges of an element differed by 0.01 e in the median, and by about 0.3 e at most, in perchlorates, where our DFT code's match a calculation with all the electrons."}, "notes": ["A Bader charge is not an oxidation state: in a salt it's usually smaller, and in an alloy it also counts how the atoms share the space.", "Our own script averages the atoms' charges, and gives any maximum of the density on a bond between two like atoms of a non-metal or metalloid to those atoms.", "Electrons between the atoms, as in an electride, count as an atom's unless the density has a maximum there."], "caution": "The crystal's structure or ground state is in some doubt; see the notes after the results.", "values": {"mean_charges_e": {"Ca": 1.28, "Ni": -0.51, "Rh": -1.03}, "mean_basin_volumes_Å3": {"Ca": 12.4, "Ni": 16.0, "Rh": 20.9}}, "structure": {"cell": {"a": 5.046, "c": 12.751}, "sites": [["Ca", "6c", 0, 0, 0.3755], ["Ni", "9d", 0.5, 0, 0.5], ["Rh", "3a", 0, 0, 0]], "relaxed_in": "r²SCAN", "starting_structure": "a calculated one from the Alexandria database"}, "ground_state": {"method": "r²SCAN", "program": "our DFT code", "energy_above_hull_meV_per_atom": 0, "magnetic_order": "ferromagnetic", "kind_of_order_is_decided_in_this_method": false}, "notes_on_the_results": {"notes": ["The remaining notes are on the crystal's structure and ground state.", "DFT often gives a metal weak moments that the real one lacks, so this one's may not be real."]}, "run_times": {"this_property": ["Our DFT code, r²SCAN single point with Bader charges (6 atoms, 1,024 k-points, spin-polarised): 76 s on 4 vCPUs (AMD EPYC)."]}}